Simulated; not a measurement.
{"formula": "Ti3NbC2", "space_group": "R-3m", "property": "Bader charges", "method": {"name": "r²SCAN, with Bader's analysis of the density", "program": "our DFT code", "known_error": "In our tests on over 100 crystals, our DFT code's and VASP's mean charges of an element differed by 0.01 e in the median, and by about 0.3 e at most, in perchlorates, where our DFT code's match a calculation with all the electrons."}, "notes": ["A Bader charge is not an oxidation state: in a salt it's usually smaller, and in an alloy it also counts how the atoms share the space.", "Our own script averages the atoms' charges, and gives any maximum of the density on a bond between two like atoms of a non-metal or metalloid to those atoms.", "Electrons between the atoms, as in an electride, count as an atom's unless the density has a maximum there."], "structure": {"cell": {"a": 6.197, "c": 14.549}, "sites": [["Ti", "18h", 0.1658, 0.8342, 0.0784], ["Nb", "6c", 0, 0, 0.2522], ["C", "3a", 0, 0, 0], ["C", "9e", 0.5, 0, 0]], "relaxed_in": "r²SCAN", "starting_structure": "a calculated one from the Alexandria database"}, "values": {"mean_charges_e": {"Ti": 1.21, "Nb": 0.61, "C": -2.13}, "mean_basin_volumes_Å3": {"Ti": 11.9, "Nb": 18.6, "C": 13.1}}, "ground_state": {"method": "r²SCAN", "program": "our DFT code", "energy_above_hull_meV_per_atom": 79, "magnetic_order": "none"}, "repeats": [{"of": "Bader's analysis", "report": ["The program critic2 divided VASP's r²SCAN density of our DFT code's structure among the atoms by Bader's method.", "Bader charges, in e, as each element's mean: Ti +1.21, Nb +0.57 and C −2.10."]}], "run_times": {"this_property": ["Our DFT code, r²SCAN single point with Bader charges (12 atoms, 8×8×8 k-mesh): 28 s on 4 vCPUs (AMD EPYC)."]}}